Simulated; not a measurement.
{"formula": "Y7AuS5", "space_group": "Cmcm", "property": "electric field gradients and quadrupole couplings", "method": {"name": "r²SCAN", "program": "dft", "known_error": "These runs use's own PAW data, which differ from the ground state's."}, "notes": ["The gradients are for atoms at rest. Vzz is the tensor's principal value of largest size. A coupling is the size of eQVzz/h, for the isotope's tabulated quadrupole moment Q (Stone, IAEA, INDC(NDS)-0833, 2021). A site's number counts its element's sites in the structure's order.", "Spin–orbit coupling is left out, which can move the gradients at and beside Au. In our tests it moved some heavy elements' by next to nothing, and Bi's in Bi₂Se₃ by over half."], "caution": "Some of these results are doubtful; see the notes after them.", "structure": {"cell": {"a": 3.898, "b": 12.886, "c": 23.543}, "sites": [["Y", "4c", 0, 0.4698, 0.25], ["Y", "8f", 0, 0.0904, 0.6096], ["Y", "8f", 0, 0.1861, 0.176], ["Y", "8f", 0, 0.3629, 0.5364], ["Au", "4c", 0, 0.7973, 0.25], ["S", "4a", 0, 0, 0], ["S", "8f", 0, 0.2748, 0.0704], ["S", "8f", 0, 0.4526, 0.6406]], "relaxed_in": "r²SCAN", "starting_structure": "a calculated one from the Alexandria database"}, "values": {"sites": {"Y1": {"Vzz_1e21_V_per_m2": 1.92, "asymmetry": 0.15}, "Y2": {"Vzz_1e21_V_per_m2": 1.03, "asymmetry": 0.06}, "Y3": {"Vzz_1e21_V_per_m2": -2.96, "asymmetry": 0.62}, "Y4": {"Vzz_1e21_V_per_m2": -1.38, "asymmetry": 0.0}, "Au": {"Vzz_1e21_V_per_m2": -19.9, "asymmetry": 0.82, "Vzz_axis": "along c", "isotope": "197Au", "quadrupole_coupling_size_MHz": 263, "highest_NQR_line_MHz": 145}, "S1": {"Vzz_1e21_V_per_m2": 1.05, "asymmetry": 0.1, "isotope": "33S", "quadrupole_coupling_size_MHz": 1.76, "highest_NQR_line_MHz": 0.883}, "S2": {"Vzz_1e21_V_per_m2": -0.41, "asymmetry": 0.22, "isotope": "33S", "quadrupole_coupling_size_MHz": 0.686, "highest_NQR_line_MHz": 0.345}, "S3": {"Vzz_1e21_V_per_m2": -0.66, "asymmetry": 0.59, "isotope": "33S", "quadrupole_coupling_size_MHz": 1.12, "highest_NQR_line_MHz": 0.589}}}, "ground_state": {"method": "r²SCAN", "program": "dft", "energy_above_hull_meV_per_atom": 2, "magnetic_order": "none"}, "notes_on_the_results": {"notes": ["By Löwdin's projections in the DFT code, Au's d orbitals hold 9.53 electrons, and dxy + dx²−y² − (dxz + dyz)/2 − dz² is −0.01, with z along the axis of Vzz. These counts move charge from anions to cations, so they compare only between sites with like neighbours, and to about 0.03 electron. A positive imbalance makes Vzz more positive, but uneven p orbitals, which aren't counted, often outweigh it.", "The gradient at Au is less sure than the known error says. Those of linear gold(I) were 11 to 38% too small, and those of square-planar gold(III) up to 1.9 mm/s off, most of all where the measured one is near zero.", "At Y1, Y2, Y3, Y4, S1, S2 and S3, a coarser mesh of k-points may change the gradient by up to a quarter, or by 0.04 × 10²¹ V/m² where it is small.", "Where the asymmetry is near 1, Vzz's sign and axis say little."]}, "run_times": {"this_property": ["r²SCAN single point with electric field gradients (26 atoms, 216 k-points): 3.2 min on 4 vCPUs (Intel Xeon).", "r²SCAN single point with electric field gradients on a coarser k-mesh as a check (26 atoms, 96 k-points): 2.0 min on 4 vCPUs (Intel Xeon).", "r²SCAN single point (26 atoms, 216 k-points): 43 s on 16 vCPUs (AMD EPYC).", "Together these used 32 vCPU-minutes."]}}